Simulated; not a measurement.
{"formula": "Mg10Zn3Ga3", "space_group": "P-62m", "property": "orbital make-up of the electronic states", "method": {"name": "r²SCAN, with Löwdin's projections of the states", "program": "our DFT code", "known_error": "In our tests on 61 crystals, our DFT code and VASP agreed within 0.05 eV on a centre and 1 point on a share nine times in ten, but another choice of orbitals often changes a share by 10 to 60% of itself, and typically moves a centre by 0.1 eV, or by 0.3 for an early metal's d and 0.7 for a metal's p."}, "notes": ["Our DFT code projects the states on free atoms' orbitals, made orthogonal by Löwdin's method, and our own script averages over energy, so counts and shares are approximate.", "A shell's centre is the mean energy of the middle 80% of its filled states, over all its element's atoms, and its marks are the means around their 10% and 90% points. Its count includes its share of the bonds, so a formally empty shell has one too.", "In our tests against measurement (in arXiv:1505.05245 and arXiv:2007.11150), r²SCAN put the d states of Zn and Cd 1.6 to 3.2 eV too high.", "Energies are from the Fermi level, and states are counted down to −17 eV. A shell may have gaps between its marks, so its centre is a mean and needn't be a level. Weight in a distant band can pull a mark far out, and the centre too.", "Densities of states are of both spins, and are converged to about 5%, except beside narrow peaks and in dips. Those at the Fermi level are averaged over about 0.1 eV, so beside a steep edge they take in its tail."], "caution": "Some of these results are doubtful; see the notes after them.", "values": {"filled_shells": {"Zn 3d": {"electrons_per_atom": 10.0, "centre_eV": -7.67, "lower_mark_eV": -7.8, "upper_mark_eV": -7.6}, "Ga 4s": {"electrons_per_atom": 1.7, "centre_eV": -6.42, "lower_mark_eV": -8.5, "upper_mark_eV": -2.4}, "Ga 4p": {"electrons_per_atom": 3.7, "centre_eV": -2.58, "lower_mark_eV": -5.5, "upper_mark_eV": -0.6}}, "states_at_the_fermi_level_per_eV_per_atom": 0.34, "mean_states_per_eV_per_atom_in_ranges_from_the_fermi_level": {"−1.5 to 0 eV": 0.33, "−0.3 to 0 eV": 0.33, "0 to 0.3 eV": 0.35, "0 to 1.5 eV": 0.37}, "shares_at_the_fermi_level_percent": {"Ga 4p": 33, "Ga 4s": 3, "the rest": 64}, "states_at_the_fermi_level_per_eV_per_atom_of_its_element": {"Zn 3d": 0.005, "Ga 4s": 0.053, "Ga 4p": 0.61}}, "structure": {"cell": {"a": 7.994, "c": 5.662}, "sites": [["Mg", "3f", 0.2454, 0, 0], ["Mg", "3g", 0.7467, 0, 0.5], ["Mg", "4h", "1/3", "2/3", 0.2502], ["Zn", "3f", 0.6, 0, 0], ["Ga", "3g", 0.3928, 0, 0.5]], "relaxed_in": "r²SCAN", "starting_structure": "a calculated one from the Alexandria database"}, "ground_state": {"method": "r²SCAN", "program": "our DFT code", "energy_above_hull_meV_per_atom": 42, "magnetic_order": "none"}, "notes_on_the_results": {"notes": ["Within 1.5 eV of the Fermi level the density of states, per eV and atom and averaged over about 0.1 eV, is highest (0.40) at the lower end of that range. Within 1.5 eV of the Fermi level it is lowest (0.28) at −0.80 eV.", "The rest of the states lies in shells that aren't named, such as most elements' outer s, or in no orbital, as between the atoms. At the Fermi level it is so large that the named shells are a poor description. Most metals' empty p shells aren't projected on, so their neighbours' counts and shares take in part of that weight."]}, "run_times": {"this_property": ["Our DFT code, r²SCAN single point with density of states (16 atoms, 175 k-points, 1,200-point k-mesh for the density of states): 38 s on 16 vCPUs (AMD EPYC)."]}}